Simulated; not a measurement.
{"formula": "NaCaSiO3(OH)", "space_group": "P2_1", "property": "Seebeck coefficient against doping and temperature", "of": {"carriers": "electrons"}, "method": {"name": "Boltzmann equation at a constant relaxation time, on HSE06's bands with spin–orbit coupling, as our own script fitted them to its levels and r²SCAN's", "program": "The DFT code and BoltzTraP2 26.3.1", "known_error": "In our only tests with gaps over 1 eV in r²SCAN, on three oxides and TiCoSb, whose gaps reach 2.2 eV, it fell short of all 14 measured coefficients, typically by a third."}, "notes": ["BoltzTraP2 interpolated the bands from 178 k-points that symmetry leaves distinct, and misses further points near the edges by about 1 meV.", "Each mass is that of one parabolic band with as many electrons and the same conductivity or Seebeck coefficient.", "The values without an axis are for grains of all orientations side by side. In so low a symmetry the axes are the conductivity's principal ones, which are found anew at each doping and temperature.", "While one sign of carrier conducts, the coefficient depends on how the relaxation time changes with energy, and not on its length. The second set of values has scattering in proportion to the density of states, which in doped crystals missed measurements by more, nearly always falling short, and sometimes had the wrong sign.", "The highest power factor is sought among the dopings of 10¹⁷ to 10²¹ per cm³ that give the coefficient the carriers' own sign, and leave the Fermi level within 0.5 eV of the gap.", "Doping only moves the Fermi level in the static crystal's bands, which is crude at 10²¹ per cm³. Phonon drag and polarons are left out, and whether the crystal can be so doped or so heated isn't calculated.", "The remaining notes are on the crystal's structure and ground state.", "The gap in r²SCAN is typically 20 to 30% too narrow, by our tests."], "caution": "Some of these results are doubtful; see the notes after them.", "structure": {"cell": {"a": 5.4, "b": 7.033, "c": 5.453, "beta": 116.46}, "sites": [["Na", "2a", 0.1376, 0, 0.2572], ["Ca", "2a", 0.504, 0.2516, -0.007], ["H", "2a", 0.4603, 0.268, 0.4639], ["Si", "2a", 0.1566, 0.5116, 0.3737], ["O", "2a", 0.1755, 0.0024, 0.802], ["O", "2a", 0.2651, 0.5047, 0.7032], ["O", "2a", 0.2885, 0.6928, 0.2884], ["O", "2a", 0.2888, 0.315, 0.2948]], "relaxed_in": "r²SCAN", "starting_structure": "a measured one from the Crystallography Open Database"}, "values": {"net_doping_per_cm3": [1e+18, 1e+19, 1e+20, 1e+21], "seebeck_coefficient_microvolt_per_K": {"300 K": [-395, -205, -65, null], "600 K": [-485, -290, -119, null], "900 K": [-539, -342, -160, null]}, "seebeck_coefficient_with_scattering_by_density_of_states_microvolt_per_K": {"300 K": [-348, -164, -42, null], "600 K": [-437, -244, -84, null], "900 K": [-490, -294, -118, null]}, "seebeck_coefficient_by_axis_microvolt_per_K": {"best conducting": {"300 K": [-395, -205, -65, null], "600 K": [-485, -290, -119, null], "900 K": [-539, -342, -160, null]}, "second": {"300 K": [-396, -205, -65, null], "600 K": [-485, -290, -118, null], "900 K": [-539, -342, -159, null]}, "third": {"300 K": [-396, -205, -65, null], "600 K": [-485, -290, -118, null], "900 K": [-539, -342, -160, null]}}, "conductivity_over_relaxation_time_1e18_per_ohm_m_s": {"300 K": [0.06, 0.59, 5.7, null], "600 K": [0.058, 0.58, 5.6, null], "900 K": [0.057, 0.57, 5.6, null]}, "conductivity_over_relaxation_time_by_axis_1e18_per_ohm_m_s": {"best conducting": {"300 K": [0.061, 0.61, 5.8, null], "600 K": [0.06, 0.6, 5.8, null], "900 K": [0.059, 0.58, 5.7, null]}, "second": {"300 K": [0.061, 0.61, 5.8, null], "600 K": [0.059, 0.59, 5.8, null], "900 K": [0.058, 0.58, 5.7, null]}, "third": {"300 K": [0.057, 0.57, 5.4, null], "600 K": [0.056, 0.55, 5.4, null], "900 K": [0.054, 0.54, 5.3, null]}}, "fermi_level_above_the_conduction_band_bottom_eV": {"300 K": [-0.05, 0.02, 0.16, null], "600 K": [-0.16, -0.04, 0.15, null], "900 K": [-0.29, -0.11, 0.12, null]}, "conductivity_mass_in_electron_masses": {"300 K": [0.47, 0.47, 0.49, null], "600 K": [0.48, 0.49, 0.5, null], "900 K": [0.49, 0.5, 0.51, null]}, "seebeck_mass_in_electron_masses": {"300 K": [0.47, 0.47, 0.47, null], "600 K": [0.47, 0.47, 0.48, null], "900 K": [0.47, 0.47, 0.48, null]}, "highest_power_factor_over_relaxation_time_1e10_W_per_m_K2_s": {"300 K": 2.8, "600 K": 8.0, "900 K": 14}, "doping_at_that_power_factor_per_cm3": {"300 K": 3e+19, "600 K": 8e+19, "900 K": 1e+20}, "seebeck_coefficient_at_that_power_factor_microvolt_per_K": {"300 K": -130, "600 K": -130, "900 K": -136}, "gap_of_these_bands_eV": 6.29}, "ground_state": {"method": "r²SCAN", "program": "dft", "energy_above_hull_meV_per_atom": 0, "magnetic_order": "none"}, "notes_on_the_results": {"notes": ["The bands are r²SCAN's, corrected by a fit to HSE06's own levels at 54 k-points. Near the edges the fit misses a point that is left out of it by about 6 meV, on average.", "The bands have a gap of 6.29 eV, against a gap of 5.24 eV in r²SCAN with spin–orbit coupling.", "Within 0.3 eV of their bottom, the conduction bands have minima at Γ (one valley).", "A null Seebeck coefficient at one doping is where the Fermi level would lie over 0.5 eV beyond the gap, which wasn't calculated."]}, "run_times": {"this_property": ["r²SCAN+SOC single point with band energies, 4 runs (16 atoms, 48 k-points): from 14 s (bands at 10 k-points) to 33 s (bands at 92 k-points) on 16 vCPUs (AMD EPYC), summing to 1.7 min.", "Gaussian-process model of a hybrid's correction to the bands, 4 runs: 2 s each on 4 vCPUs (AMD EPYC), summing to 8 s.", "HSE06+SOC single point with band energies, 3 runs (16 atoms, 3×3×3 k-mesh, light settings): from 83 s (bands at 13 k-points) to 1.8 min (bands at 18 k-points) on 16 vCPUs (AMD EPYC), summing to 4.7 min.", "BoltzTraP2, band interpolation and Boltzmann transport (16 atoms, 20 bands, 178 irreducible k-points): 10 s on 4 vCPUs (AMD EPYC).", "BoltzTraP2, band interpolation and search for valleys (16 atoms, 20 bands, 178 irreducible k-points): 4 s on 4 vCPUs (AMD EPYC).", "Together these used 1.7 vCPU-hours."]}}